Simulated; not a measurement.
{"material": "amorphous Al₃O₃N", "defect": "interstitial Li", "method": "These results are calculated by density functional theory, in the hybrid HSE06 unless a key names another functional. The film is modelled by 6 periodic cells, with no surface, which were chosen from 12 for a low energy and a wide gap. First the learned potential PET-MAD-S 1.6 quenched them from the melt at about 60 K/ps, with springs to keep hot anions from pairing. r²SCAN then aged each by keeping whichever of over 100 local disturbances lowered it, and r²SCAN+rVV10 relaxed it to zero stress. Plain r²SCAN then relaxed its atoms once more. Each site is a random hollow of a cell. The film only relaxes about the defect, and isn't melted or annealed with it, so an impurity that was there during growth may be bonded otherwise. The search can move the defect by a bond or more, and to another place at each charge. Our plane-wave PAW DFT code relaxed each charge at fixed volume and spin, first in r²SCAN (500 eV) from distorted starts and from the neighbouring charges' structures, and then in HSE06 (450 eV) from the best of those, at the k-point (¼, ¼, ¼), with Γ too for the band edges. Spin–orbit coupling and zero-point motion are left out. Charged cells have Kumagai and Oba's correction, and vertical levels that of Gake et al., both in our own code, with the film's dielectric constants from perturbation theory in r²SCAN, at Γ in one to three of its cells.", "known_error": "In our tests, mostly on vacancies, H and main-group guests in oxides and nitrides, a site's thermodynamic level in HSE06 moved by 0.05 eV in VASP at the same structures (root mean square), by 0.2 in a cell four times as large, and by 0.2 with 60% more starts, which moved a mean of six sites by 0.1. Most hardly moved, and a few by 1 eV or more. Those starts moved HSE06's vertical levels by 0.4 eV, and formation energies in both HSE06 and r²SCAN by 0.2, apart from two sites in Si₃N₄. Where we compared them, HSE06's gaps of such cells lay from about 1.5 eV under measured ones (SiO₂ and AlN) to about 1 over (Nb₂O₅), so whether a level near an edge is in a real film's gap isn't settled.", "check_against_measurements": "We found no measured level of an identified defect in an amorphous nitride. In HSE06, eleven vertical levels in amorphous oxides were 0.9 eV from measured absorption, photoemission and detrapping energies (root mean square), which misses our bar of 0.6, though an absorption also has the attraction that these leave out. The error in a change was 1.2 eV, against 2.1 for predicting none. HSE06's thermodynamic levels in two silicate glasses failed against redox potentials in melts: under 80% of pairs were in order, and changes were worse than predicting none. A melt compensates each charge and these cells don't, and the errors follow the defect's charge, by about 1 eV for each unit.", "definitions": "A level is the Fermi level at which two relaxed charges are equal in energy, whatever barrier lies between them. A vertical level keeps the atoms of its first charge, and has no attraction between electron and hole. Each method's edges are its own highest filled and lowest empty levels of the same cell with nothing added. They can be tail states, and they and the film's own traps can lie on the miscoordinated atoms that a fast quench leaves. U is the level at which a charge gains an electron less that at which it loses one. It is given only at sites where every carrier is on or beside the defect, and the spin on the Li changes in both steps with no bond between anions made or broken, so its mean needn't be the difference of the mean levels. A carrier counts as spread if under about half of it lies in a sphere of 15 atoms' volume. So small a cell can't hold a shallow, hydrogen-like state. A state with no unpaired electron is spin-restricted. Each method has its own state of each charge, which is the lowest that it found, except that one with a spread carrier has to be 0.7 eV lower to count, and one with a carrier trapped elsewhere 0.5 eV. Charges that weren't tried can be lower, as the film itself can trap further carriers. A bond is any contact within 0.45 Å of the covalent radii's sum that no third atom bridges at over 80°. Formation energies have the Fermi level at the method's own valence edge, and exchange atoms with bcc Li. They leave out what the glass itself gained, where undoing the defect shows a gain. If the Li held all the change, its formal valence would be the charge. An atom's spin or share is that in its Voronoi cell.", "charges_tried": ["+1", "0"], "site": "4 of 6", "place_angstrom": [0.88, 5.76, 3.58], "the_host_cells_atoms_by_number_of_bonds_in_r2scan": {"Al": {"4": 29, "5": 16, "6": 3}, "N": {"4": 16}, "O": {"2": 1, "3": 42, "4": 5}}, "structure_before_relaxing_made_from_the_r2scan_host": {"lattice_angstrom": [[10.867, 0.032, 0.323], [0.03, 10.801, -0.168], [0.323, -0.176, 10.201]], "positions_angstrom": {"Al1": [8.42, 8.91, 3.01], "Al2": [0.63, 2.0, 0.18], "Al3": [10.52, 3.15, 3.04], "Al4": [3.74, 2.81, 6.39], "Al5": [0.48, 2.15, 5.44], "Al6": [8.41, 2.18, 0.56], "Al7": [3.02, 9.29, 7.43], "Al8": [0.79, 8.42, 1.9], "Al9": [9.64, 0.37, 3.91], "Al10": [4.62, 0.62, 4.37], "Al11": [5.89, 6.24, 8.7], "Al12": [7.12, 0.66, 9.19], "Al13": [9.98, 8.2, 4.77], "Al14": [3.56, 6.54, 3.0], "Al15": [8.2, 8.59, 8.22], "Al16": [5.69, 3.24, 8.76], "Al17": [5.46, 9.63, 2.67], "Al18": [10.38, 7.27, 10.14], "Al19": [1.35, 10.23, -0.14], "Al20": [2.68, 3.59, 2.05], "Al21": [4.5, 5.79, 6.05], "Al22": [10.77, 0.24, 8.13], "Al23": [1.92, 7.55, 5.52], "Al24": [1.2, 6.35, 7.61], "Al25": [5.73, 9.75, 7.4], "Al26": [9.29, 10.25, 0.43], "Al27": [5.04, 4.09, 3.75], "Al28": [6.62, 2.37, 5.86], "Al29": [2.7, 4.02, 9.02], "Al30": [7.94, 3.29, 3.18], "Al31": [1.66, 10.26, 5.07], "Al32": [8.18, 10.51, 6.19], "Al33": [10.55, 4.17, 10.3], "Al34": [7.48, 7.21, 5.86], "Al35": [1.64, 0.78, 2.92], "Al36": [6.42, 7.04, 2.78], "Al37": [2.02, 4.36, 4.89], "Al38": [6.06, 8.9, 0.35], "Al39": [4.64, 8.32, 5.11], "Al40": [8.88, 5.59, 8.17], "Al41": [1.63, 6.01, 0.58], "Al42": [3.98, 1.18, 9.07], "Al43": [7.18, 4.75, 0.64], "Al44": [5.55, 2.03, 1.54], "Al45": [8.78, 2.62, 7.37], "Al46": [3.51, 8.38, 0.39], "Al47": [9.34, 6.14, 2.41], "Al48": [10.34, 5.14, 5.7], "N49": [0.23, 3.69, 4.44], "N50": [5.63, 1.62, 9.89], "N51": [10.05, 7.76, 2.96], "N52": [3.91, 2.9, 8.22], "N53": [7.1, 3.12, 1.54], "N54": [10.97, 0.22, 9.98], "N55": [10.61, 5.93, 0.98], "N56": [6.92, 8.76, 1.93], "N57": [2.43, 7.35, 1.59], "N58": [1.17, 5.76, 5.88], "N59": [7.54, 6.77, 7.94], "N60": [4.01, 4.24, 5.27], "N61": [8.91, 9.77, 4.66], "N62": [9.94, 2.92, 1.15], "N63": [0.44, 0.64, 4.34], "N64": [1.34, 2.36, 2.03], "O65": [7.81, 0.49, 0.48], "O66": [2.09, 2.67, 5.9], "O67": [2.11, 5.72, 8.95], "O68": [8.9, 4.61, 9.66], "O69": [4.2, 10.71, 7.72], "O70": [7.63, 6.11, 1.67], "O71": [6.78, 3.27, 7.34], "O72": [4.57, 9.62, 1.08], "O73": [3.02, 9.17, 5.45], "O74": [9.3, 10.03, 7.61], "O75": [10.4, 6.51, 8.54], "O76": [9.11, 2.01, 3.49], "O77": [2.49, 4.97, 3.18], "O78": [5.52, 0.72, 2.81], "O79": [7.65, 7.43, 4.01], "O80": [5.82, 6.76, 5.47], "O81": [5.45, 9.88, 4.54], "O82": [2.95, 9.04, 9.32], "O83": [6.18, 4.7, 9.68], "O84": [9.08, 8.48, 9.84], "O85": [1.08, 3.29, 9.18], "O86": [6.74, 9.51, 9.01], "O87": [9.31, 4.34, 6.97], "O88": [0.32, 8.61, 0.16], "O89": [7.3, 8.9, 6.58], "O90": [1.45, 10.5, 6.86], "O91": [1.86, 7.89, 7.26], "O92": [5.19, 5.62, 2.85], "O93": [9.16, 4.6, 3.26], "O94": [9.42, 10.27, 2.18], "O95": [5.35, 7.35, 9.99], "O96": [3.42, 6.83, 4.88], "O97": [2.98, 11.21, 3.88], "O98": [8.21, 1.59, 5.94], "O99": [1.47, 10.12, 1.73], "O100": [6.74, 0.4, 7.42], "O101": [2.67, 4.52, 0.56], "O102": [4.75, 7.98, 3.2], "O103": [4.67, 8.42, 7.0], "O104": [4.6, 5.6, 7.75], "O105": [4.98, 1.72, 5.66], "O106": [6.62, 3.4, 4.35], "O107": [4.33, 3.03, 2.46], "O108": [2.53, 0.9, 10.01], "O109": [0.8, 8.6, 4.63], "O110": [8.37, 2.02, 8.99], "O111": [9.38, 6.77, 5.74], "O112": [10.42, 1.8, 7.26], "Li113": [0.88, 5.76, 3.58]}}, "gap_in_hse06_ev": 4.61, "gap_in_r2scan_ev": 3.72, "levels": [{"charges": "+1/0", "above_valence_edge_in_hse06_ev": 4.29, "below_conduction_edge_in_hse06_ev": 0.32, "above_valence_edge_in_r2scan_ev": 3.57, "notes_on_hse06": ["Here the spin changes on the atoms beside the Li, and hardly on the Li itself."]}], "states_in_hse06": [{"charge": "+1", "unpaired_electrons": 0, "lowest_of_the_charges_tried_at_fermi_levels": "below 4.29 eV", "formation_energy_in_r2scan_ev": -2.28, "correction_included_in_hse06_ev": 0.25, "bonds_of_the_added_Li": "O at 1.98, N at 2.22, N at 2.28, Al at 2.57, Al at 2.61, Al at 2.91, Al at 2.94 Å", "unpaired_electrons_tried_in_either_method": [0], "starts": {"HSE06": 2, "r²SCAN": 8}, "largest_force_ev_per_angstrom": 0.016, "relaxed_positions_of_atoms_that_moved_over_0.15_angstrom": {"Al47": [8.96, 6.25, 2.69], "O79": [7.76, 7.18, 3.89], "Li113": [0.59, 5.82, 2.82]}}, {"charge": "0", "unpaired_electrons": 1, "carriers": "on or beside the defect", "lowest_of_the_charges_tried_at_fermi_levels": "above 4.29 eV", "formation_energy_in_r2scan_ev": 1.29, "bonds_of_the_added_Li": "O at 1.98, N at 2.23, N at 2.28, Al at 2.65, Al at 2.65 Å", "atoms_with_most_spin": [{"atom": "Al8", "spin": 0.18, "from_the_added_atom_angstrom": 2.6, "bonds": "O at 1.84, O at 1.85, N at 1.99, N at 2.00, Li at 2.65 Å"}, {"atom": "Al23", "spin": 0.14, "from_the_added_atom_angstrom": 3.3, "bonds": "O at 1.78, O at 1.80, O at 1.81, O at 1.95, N at 2.00 Å"}, {"atom": "Al14", "spin": 0.11, "from_the_added_atom_angstrom": 2.9, "bonds": "O at 1.89, O at 1.90, O at 1.94, O at 1.95, N at 1.97 Å"}, {"atom": "Li113", "spin": 0.11}], "unpaired_electrons_tried_in_either_method": [1], "starts": {"HSE06": 2, "r²SCAN": 12}, "largest_force_ev_per_angstrom": 0.024, "relaxed_positions_of_atoms_that_moved_over_0.15_angstrom": {"Al41": [1.75, 6.01, 0.39], "Al47": [8.91, 6.28, 2.76], "N55": [10.78, 5.92, 1.03], "N57": [2.54, 7.31, 1.42], "O67": [2.19, 5.61, 8.8], "O79": [7.72, 7.2, 3.9], "O104": [4.75, 5.55, 7.69], "O109": [0.6, 8.76, 5.02], "Li113": [0.64, 5.91, 2.82]}}]}